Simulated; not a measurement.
{"formula": "Tl2SrFeBr6", "space_group": "P-1", "property": "refractive index and optical absorption", "method": {"name": "r²SCAN+U+rVV10 by independent particles, moved to HSE06's gap, without excitons, local fields, phonons or spin–orbit coupling", "program": "dft", "known_error": "We have no test on magnets, and in our tests on 54 other crystals with direct gaps over 1.2 eV, it missed the refractive index measured below the gap by 3% on average."}, "notes": ["In a magnet one shift for all transitions is crude, and those within an ion's own shell, which colour many such crystals, are missing. If p, d or f levels of Tl form a band edge, spin–orbit coupling mixes them, which can brighten a weak or forbidden transition, though not one that parity forbids, and can shrink the spread between polarisations.", "Spin–orbit coupling, which is left out, narrows the band gap by an estimated 0.08 eV, and may move the onsets by as much.", "The onsets share the error of HSE06's gap. In our tests on 44 magnetic insulators of 3d metals, HSE06 missed the measured gap, mostly an edge of absorption, by 0.7 eV on average, and was usually too wide.", "The remaining notes are on the crystal's structure and ground state.", "In our tests on five chlorides and bromides, the gap in r²SCAN with a U was up to 1.5 eV too narrow.", "r²SCAN+U+rVV10 can choose the wrong magnetic order, or give one to a crystal that really has none.", "With a U, an order of the d orbitals can distort a crystal far more than it really does."], "caution": "Some of these results are doubtful; see the notes after them.", "structure": {"cell": {"a": 7.503, "b": 7.61, "c": 7.665, "alpha": 91.31, "beta": 118.99, "gamma": 117.16}, "sites": [["Tl", "2i", 0.4948, 0.7199, 0.2602], ["Sr", "1a", 0, 0, 0], ["Fe", "1g", 0, 0.5, 0.5], ["Br", "2i", 0.0282, 0.3438, 0.8122], ["Br", "2i", 0.0639, 0.8264, 0.6952], ["Br", "2i", 0.4742, 0.6958, 0.681]], "relaxed_in": "r²SCAN+U+rVV10 (U = 2.5 eV on Fe)", "starting_structure": "a calculated one from the Alexandria database"}, "values": {"refractive_index_at_long_wavelengths": 1.98, "electronic_permittivity": 3.92, "refractive_index_at_589_nm": 2.04, "refractive_index_at_589_nm_by_polarisation": {"at 29° from a": 2.03, "at 6° from c": 2.04, "at 50° from b": 2.06}, "birefringence_at_long_wavelengths": 0.026, "birefringence_at_589_nm": 0.028, "abbe_number": 22, "onset_of_direct_absorption_at_1_per_μm_eV": 4.17, "onset_above_band_gap_eV": 0.4, "onset_of_direct_absorption_at_10_per_μm_eV": 4.69, "direct_absorption_at_589_nm_per_μm": 0, "efficiency_of_an_ideal_solar_cell_0.5_μm_thick_by_direct_absorption_percent": 0.1}, "ground_state": {"method": "r²SCAN+U+rVV10", "program": "dft", "energy_above_hull_meV_per_atom": 64, "magnetic_order": "antiferromagnetic"}, "notes_on_the_results": {"notes": ["Every transition is moved up by 0.60 eV, which makes the least direct gap 3.78 eV, as in HSE06. That is also its band gap, to within 0.02 eV.", "The transition across r²SCAN+U+rVV10's least direct gap is forbidden or nearly so: its Kane energy 2|p|²/m is under 0.01 eV. The first transition at that point whose mean Kane energy is 1 eV or more lies 1.24 eV higher.", "Direct absorption that is under 1 per μm, but can still matter in a thick piece, begins at the least direct gap of 3.78 eV.", "Some polarisation reaches 1 per μm at 3.82 eV, but from 3.94 to 4.13 eV none does, and only at 4.23 eV do they all. The first polarisation lies at 55° from b and the last at 12° from c, 54° apart. In between, the strongest absorption falls back to 0.23 per μm, at 4.08 eV.", "Up to 11 eV, the mean ε₂, smoothed by 0.1 eV, has peaks of 7.4 at 6.5 eV, 3.8 at 8.8 eV and 3.7 at 10.1 eV.", "A weaker band lies below the main absorption, and the onset at 1 per μm may be either's.", "The remaining notes are on the crystal's structure and ground state.", "The crystal's relaxation began in space group R-3 with 10 atoms in the primitive cell, and didn't keep that symmetry.", "The spins lie 7.5 Å or more apart and hardly couple, so they would be paramagnetic at all but the lowest temperatures."]}, "run_times": {"this_property": ["HSE06 single point with band energies (20 atoms, 12 k-points, bands at 6 k-points, spin-polarised): 2.3 min on 32 vCPUs (Intel Xeon).", "r²SCAN+U+rVV10 single point with independent-particle optics (20 atoms, 72 k-points, 36-point k-mesh for the optics, 226 bands, k·p interpolation between the k-points, spin-polarised): 1.8 min on 16 vCPUs (AMD EPYC).", "r²SCAN+U+rVV10 single point with independent-particle optics (20 atoms, 72 k-points, 1 k-point for the optics, 66 empty bands, spin-polarised): 3.4 min on 16 vCPUs (Intel Xeon).", "Together these used 2.6 vCPU-hours."]}}